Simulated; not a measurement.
{"formula": "Ba2Au2In3", "space_group": "C2/m", "property": "Mössbauer parameters", "of": {"nucleus": "197Au"}, "method": {"name": "r²SCAN", "program": "dft", "known_error": "Those of linear gold(I) were 11 to 38% too small, and those of square-planar gold(III) up to 1.9 mm/s off, most of all where the measured one is near zero."}, "notes": ["Spin–orbit coupling is left out, which can move the gradients at and beside Au and In. In our tests it moved some heavy elements' by next to nothing, and Bi's in Bi₂Se₃ by over half.", "The line was fitted to shifts from −1.47 to +2.45 mm/s, so one outside that range may be further off."], "structure": {"cell": {"a": 12.214, "b": 4.59, "c": 8.323, "beta": 119.69}, "sites": [["Ba", "4i", 0.3672, 0, 0.2268], ["Au", "4i", 0.3525, 0, 0.7902], ["In", "2a", 0, 0, 0], ["In", "4i", 0.1403, 0, 0.4329]], "relaxed_in": "r²SCAN", "starting_structure": "a calculated one from the Alexandria database"}, "values": {"sites": {"Au": {"isomer_shift_mm_per_s": null, "quadrupole_splitting_mm_per_s": 1.74, "Vzz_1e21_V_per_m2": 16.2, "asymmetry": 0.28, "Vzz_axis": "along a"}}}, "ground_state": {"method": "r²SCAN", "program": "dft", "energy_above_hull_meV_per_atom": 90, "magnetic_order": "none"}, "notes_on_the_results": {"notes": ["The parameters are for atoms at rest. Velocities are for the γ ray of 77.3 keV. The splitting has the sign of eQVzz, for the ground level's tabulated quadrupole moment Q of +547 mb (Stone, IAEA, INDC(NDS)-0833, 2021).", "At Au the isomer shift comes out as +4.49 mm/s.", "By Löwdin's projections in the DFT code, Au's d orbitals hold 9.65 electrons, and dxy + dx²−y² − (dxz + dyz)/2 − dz² is −0.04, with z along the axis of Vzz. These counts move charge from anions to cations, so they compare only between sites with like neighbours, and to about 0.03 electron. A positive imbalance makes Vzz more positive, but uneven p orbitals, which aren't counted, often outweigh it.", "The isomer shift is against a source in Pt, from the density at the nucleus by a straight line that is fitted to the measured shifts of 12 sites. It misses those by nearly a fifth of their range, so the shift isn't given as a value."]}, "run_times": {"this_property": ["r²SCAN single point with electric field gradients (7 atoms, 1,920 k-points): 42 s on 16 vCPUs (Intel Xeon).", "r²SCAN single point with electric field gradients on a coarser k-mesh as a check (7 atoms, 980 k-points): 47 s on 4 vCPUs (Intel Xeon).", "r²SCAN single point (7 atoms, 450 k-points): 13 s on 16 vCPUs (AMD EPYC).", "Together these used 18 vCPU-minutes."]}}